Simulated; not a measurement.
{"material": "amorphous SiO₂/largely crystalline HfO₂ with an oxide layer of 75% Y and 25% Nb", "family": "dipole layers between amorphous silica and largely crystalline hafnia", "design": {"dopant": "Nb", "codopant": "Y", "share": 75}, "added_cations_1e14_per_cm2": {"Nb": 1.81, "Y": 5.44}, "method": "Learned potentials made this structure. NEP89 quenched the two films, and PET-MAD relaxed them, and then, with every mass set to 25 u, melted the middle of the stack at 5000 K, held it at 3200 K for 4.5 ps, cooled it to 1400 K in 9 ps and then to 100 K, and relaxed it. r²SCAN at 500 eV (PAW, Γ point, dipole correction) then relaxed it for up to 12 steps, towards 0.12 eV/Å. Atoms tagged 0 stayed where the potentials put them, and those tagged 2 moved as one body. The undoped stacks' and crystalline oxides' values were calculated beforehand in the DFT code, with the same PAW files. A threshold shift is the vacuum step of a blank, which is the same stack with a layer of HfO₂, less this stack's.", "check_against_measurements": "This method missed its check: for six elements, differences between mean shifts were 0.32 V off, where 0.25 was allowed and predicting no change gives 0.44. That supports a large change's direction, and not its size. The other quantities are unchecked. No measured shift was compared for Nb. Measured with Y alone, in other stacks: −0.14 V for 0.1 nm of its oxide, and −0.22 V for 0.7 nm (Zheng et al., IEEE Transactions on Electron Devices, 2022).", "limits": "There is no silicon channel, gate metal or fixed charge, and the layer was put at the interface by hand. The potentials have no explicit long-range electrostatics. PET-MAD's energies favour large dipoles more than r²SCAN's do, so it probably exaggerates differences between layers. The slab's free faces can set its gap. The melt's height is fixed by an assumed volume for each oxide, which the added thickness mostly repeats.", "note": "This is one small glass. Its step scatters from glass to glass by 0.6 to 1.2 V, depending on the layer, so only the mean of many is a prediction. A state's shares are as the DFT code divides it among the atoms, and another division would give other shares.", "zero_of_the_shifts": "The blank only adds HfO₂ to HfO₂, which should shift nothing, yet its vacuum step lies 0.26 ± 0.05 V from that of the stack with no layer, for an unknown cause. So the zero of these shifts is unsure by about that much, and those from the blank were mostly more negative than the measured ones.", "threshold_shift_of_all_cells_V": {"mean": -0.374, "standard_error": 0.071, "cells": 128, "mean_from_the_stack_with_no_layer": -0.109}, "r2SCAN": {"vacuum_step_hafnia_less_silica_eV": -0.783, "slab_gap_eV": 3.441, "highest_filled_state_shares": {"O": 0.95, "Si": 0.0, "Hf": 0.05, "Y": 0.0, "Nb": 0.0}, "lowest_empty_state_shares": {"O": 0.32, "Si": 0.02, "Hf": 0.01, "Y": 0.02, "Nb": 0.62}, "threshold_shift_V": -1.008, "largest_force_left_eV_per_angstrom": 0.09, "dopants": {"Nb": {"effective_coordination_number": 4.71, "oxygen_bond_angstrom": 1.926, "share_of_its_oxygens_on_Si": 0.4, "share_of_its_oxygens_on_Hf": 0.4}, "Y": {"effective_coordination_number": 5.56, "oxygen_bond_angstrom": 2.282, "share_of_its_oxygens_on_Si": 0.33, "share_of_its_oxygens_on_Hf": 0.58}}, "Si_O_Si_bridges": 41, "oxygens_on_one_Si": 15, "O_O_bonds": 0}, "structure_from_the_learned_potentials": {"cell_angstrom": [10.5, 10.5, 29.0], "elements": "O O Si O Si O Si O O O O Si O Si O O Si O O O O O O Si O O O O Si O O O Si Si Si O O Si O O Si O Si O O Si Si O O Si O Si Si O Si Si O O O O O O O O O O O Si O O Si Si Hf O O Hf O Hf Hf O O O O O O Hf O Hf O O O O O Hf Hf O Hf Hf O O Hf Hf O O Hf Hf Hf O O Hf O Hf O O O O O O Hf Hf O O O Hf O Hf O O O O O O O O O O O O Hf O O O Hf Hf O O Y O O O O Nb O O Y O O Y Nb O Y Y O Y O O", "tags": "1110001100010010101011111100111101111010010011000101000010111001101101012222221122122222112122221221112112112121112222121212112111211111211211211111111111111111111111", "positions_angstrom": [[7.07, 3.243, 10.304], [4.784, 4.455, 9.557], [3.272, 6.825, 11.356], [10.055, 2.446, 8.854], [4.059, 4.326, 5.904], [10.076, 6.903, 7.696], [5.603, 7.938, 13.0], [7.374, 4.466, 12.554], [9.13, 8.247, 5.817], [6.52, 6.773, 7.659], [8.006, 0.011, 5.749], [4.693, 9.112, 10.62], [5.602, 4.932, 5.838], [1.937, 6.441, 5.596], [0.624, 7.43, 9.648], [5.473, 0.71, 6.486], [7.271, 2.977, 11.89], [7.048, 4.171, 7.891], [6.093, 2.171, 12.652], [9.766, 10.467, 7.602], [8.896, 0.387, 10.08], [5.579, 8.078, 9.748], [3.276, 8.439, 11.022], [3.871, 1.347, 9.242], [5.222, 2.159, 8.873], [8.967, 10.291, 12.832], [3.003, 5.303, 5.058], [2.064, 6.485, 7.221], [9.378, 0.777, 11.586], [8.703, 2.195, 11.992], [1.785, 4.153, 8.985], [2.203, 6.15, 12.296], [3.913, 1.186, 6.33], [9.61, 6.681, 9.889], [6.064, 3.534, 9.098], [4.43, 10.446, 9.802], [5.574, 9.32, 12.003], [9.46, 9.825, 6.112], [4.724, 6.746, 12.246], [7.665, 1.368, 7.944], [1.809, 9.397, 5.853], [8.232, 7.52, 9.429], [6.841, 5.403, 6.835], [6.835, 9.361, 7.862], [0.888, 7.697, 18.088], [0.283, 3.792, 9.52], [6.793, 7.977, 8.718], [0.389, 10.054, 5.328], [3.007, 0.001, 5.621], [1.545, 2.056, 11.411], [3.948, 2.685, 5.612], [3.288, 4.844, 8.948], [1.074, 7.456, 8.056], [0.328, 6.162, 5.291], [9.141, 1.09, 8.618], [9.542, 6.713, 6.169], [9.792, 5.069, 9.461], [3.537, 4.511, 7.385], [0.514, 0.816, 11.478], [2.802, 1.851, 10.381], [3.163, 6.213, 9.822], [3.166, 1.264, 7.776], [1.465, 8.93, 7.416], [9.395, 6.535, 11.501], [5.577, 3.446, 17.955], [2.218, 7.992, 5.091], [1.473, 2.826, 15.413], [8.035, 0.098, 18.974], [8.254, 5.712, 6.056], [0.67, 3.362, 11.042], [6.946, 0.243, 6.992], [1.829, 1.588, 14.41], [9.901, 8.865, 23.505], [2.897, 2.368, 21.936], [8.146, 4.772, 23.931], [8.15, 0.958, 22.416], [9.895, 2.37, 21.933], [4.648, 0.958, 22.419], [7.319, 2.077, 16.585], [6.836, 9.368, 18.95], [2.898, 7.616, 21.92], [1.149, 10.01, 23.937], [9.59, 7.08, 14.363], [8.152, 10.014, 23.937], [9.899, 5.089, 22.117], [6.4, 8.867, 23.509], [6.398, 10.343, 22.127], [1.151, 6.204, 22.399], [4.603, 3.764, 20.259], [7.937, 3.697, 19.921], [4.646, 10.014, 23.942], [1.09, 1.813, 20.072], [9.904, 7.616, 21.917], [2.9, 3.621, 23.518], [6.398, 3.625, 23.513], [8.147, 2.328, 23.888], [2.989, 2.418, 19.705], [9.897, 3.622, 23.515], [9.9, 10.343, 22.121], [0.949, 5.559, 15.76], [4.845, 10.344, 18.55], [8.365, 5.247, 18.563], [4.65, 2.326, 23.893], [3.405, 1.216, 18.095], [6.286, 7.6, 19.828], [1.149, 0.957, 22.415], [9.72, 2.473, 19.645], [1.45, 9.079, 20.182], [1.149, 7.568, 23.875], [10.338, 8.048, 19.8], [1.149, 4.766, 23.933], [0.432, 7.426, 16.16], [5.749, 2.461, 15.411], [4.588, 6.391, 20.285], [6.399, 5.09, 22.111], [8.152, 7.574, 23.87], [6.394, 2.369, 21.932], [2.901, 5.086, 22.119], [2.71, 7.62, 19.702], [8.15, 6.207, 22.397], [3.586, 6.783, 17.894], [4.65, 4.77, 23.933], [8.256, 6.708, 20.13], [2.899, 8.865, 23.507], [1.204, 6.401, 20.327], [4.544, 5.077, 18.65], [1.145, 2.323, 23.89], [2.905, 3.874, 18.292], [9.486, 9.157, 15.792], [6.542, 1.084, 18.259], [6.401, 7.619, 21.918], [4.735, 9.371, 16.863], [4.466, 8.818, 19.741], [9.084, 6.488, 17.142], [0.621, 0.531, 14.399], [7.986, 1.093, 20.323], [4.652, 7.573, 23.87], [6.415, 6.129, 18.43], [6.225, 2.622, 19.821], [2.899, 10.341, 22.124], [7.927, 5.227, 14.908], [4.7, 1.166, 20.279], [4.649, 6.205, 22.398], [4.041, 7.733, 16.052], [7.964, 3.861, 17.061], [5.533, 6.418, 15.664], [1.898, 4.793, 13.906], [7.037, 7.314, 13.378], [2.192, 7.956, 15.44], [10.151, 4.477, 13.591], [4.938, 8.676, 14.292], [8.916, 5.777, 13.197], [9.058, 1.976, 15.433], [3.78, 4.353, 14.835], [3.641, 2.788, 16.396], [9.225, 9.535, 19.251], [10.09, 4.024, 18.504], [9.907, 4.049, 15.948], [9.217, 0.142, 14.727], [2.055, 2.358, 12.933], [5.404, 0.58, 14.043], [5.858, 4.612, 14.325], [8.931, 1.271, 18.096], [7.61, 7.287, 15.62], [3.322, 1.085, 14.805], [7.283, 0.211, 15.215]]}, "structure_after_r2SCAN": {"cell_angstrom": [10.5, 10.5, 29.0], "elements": "O O Si O Si O Si O O O O Si O Si O O Si O O O O O O Si O O O O Si O O O Si Si Si O O Si O O Si O Si O O Si Si O O Si O Si Si O Si Si O O O O O O O O O O O Si O O Si Si Hf O O Hf O Hf Hf O O O O O O Hf O Hf O O O O O Hf Hf O Hf Hf O O Hf Hf O O Hf Hf Hf O O Hf O Hf O O O O O O Hf Hf O O O Hf O Hf O O O O O O O O O O O O Hf O O O Hf Hf O O Y O O O O Nb O O Y O O Y Nb O Y Y O Y O O", "tags": "1110001100010010101011111100111101111010010011000101000010111001101101012222221122122222112122221221112112112121112222121212112111211111211211211111111111111111111111", "positions_angstrom": [[7.1, 3.307, 10.301], [4.779, 4.462, 9.563], [3.339, 6.847, 11.323], [10.055, 2.446, 8.854], [4.059, 4.326, 5.904], [10.076, 6.903, 7.696], [5.71, 7.965, 12.905], [7.455, 4.403, 12.62], [9.13, 8.247, 5.817], [6.52, 6.773, 7.659], [8.006, 0.011, 5.749], [4.718, 9.132, 10.581], [5.602, 4.932, 5.838], [1.937, 6.441, 5.596], [0.628, 7.434, 9.639], [5.473, 0.71, 6.486], [7.339, 2.958, 11.868], [7.048, 4.171, 7.891], [6.188, 2.044, 12.524], [9.766, 10.467, 7.602], [8.92, 0.368, 10.068], [5.541, 8.064, 9.694], [3.314, 8.467, 11.032], [3.893, 1.37, 9.227], [5.245, 2.175, 8.864], [9.058, 10.295, 12.791], [3.003, 5.303, 5.058], [2.064, 6.485, 7.221], [9.447, 0.786, 11.547], [8.794, 2.214, 11.939], [1.781, 4.191, 8.968], [2.282, 6.152, 12.255], [3.913, 1.186, 6.33], [9.611, 6.68, 9.858], [6.072, 3.556, 9.106], [4.436, 10.461, 9.771], [5.677, 9.333, 11.902], [9.46, 9.825, 6.112], [4.81, 6.769, 12.187], [7.665, 1.368, 7.944], [1.809, 9.397, 5.853], [8.228, 7.528, 9.424], [6.841, 5.403, 6.835], [6.835, 9.361, 7.862], [1.084, 7.822, 17.979], [0.279, 3.808, 9.499], [6.793, 7.977, 8.718], [0.389, 10.054, 5.328], [3.007, 0.001, 5.621], [1.586, 2.111, 11.377], [3.948, 2.685, 5.612], [3.29, 4.864, 8.943], [1.074, 7.456, 8.056], [0.328, 6.162, 5.291], [9.141, 1.09, 8.618], [9.542, 6.713, 6.169], [9.778, 5.071, 9.414], [3.537, 4.511, 7.385], [0.578, 0.854, 11.425], [2.851, 1.915, 10.361], [3.19, 6.258, 9.779], [3.166, 1.264, 7.776], [1.465, 8.93, 7.416], [9.424, 6.505, 11.463], [5.621, 3.496, 17.813], [2.218, 7.992, 5.091], [1.601, 2.867, 15.361], [8.084, 0.144, 18.818], [8.254, 5.712, 6.056], [0.691, 3.401, 11.019], [6.946, 0.243, 6.992], [1.937, 1.63, 14.351], [9.944, 8.928, 23.356], [2.94, 2.43, 21.787], [8.189, 4.834, 23.782], [8.192, 1.02, 22.267], [9.938, 2.433, 21.784], [4.691, 1.02, 22.27], [7.43, 2.113, 16.461], [6.872, 9.417, 18.814], [2.94, 7.678, 21.77], [1.192, 10.072, 23.788], [9.749, 7.133, 14.295], [8.195, 10.077, 23.788], [9.942, 5.151, 21.968], [6.442, 8.929, 23.36], [6.44, 10.405, 21.978], [1.193, 6.266, 22.25], [4.674, 3.837, 20.127], [8.003, 3.746, 19.793], [4.688, 10.076, 23.793], [1.146, 1.875, 19.929], [9.947, 7.679, 21.768], [2.942, 3.684, 23.368], [6.441, 3.687, 23.364], [8.189, 2.391, 23.739], [3.042, 2.484, 19.57], [9.94, 3.685, 23.366], [9.943, 10.405, 21.972], [1.037, 5.595, 15.754], [4.907, 10.413, 18.424], [8.409, 5.3, 18.439], [4.693, 2.389, 23.744], [3.454, 1.277, 17.981], [6.316, 7.648, 19.692], [1.192, 1.019, 22.266], [9.773, 2.51, 19.516], [1.429, 9.124, 20.11], [1.191, 7.63, 23.726], [10.362, 8.077, 19.643], [1.192, 4.828, 23.784], [0.576, 7.481, 16.072], [5.862, 2.503, 15.283], [4.624, 6.457, 20.138], [6.442, 5.152, 21.962], [8.194, 7.636, 23.721], [6.437, 2.431, 21.783], [2.943, 5.149, 21.97], [2.719, 7.706, 19.541], [8.192, 6.269, 22.248], [3.682, 6.861, 17.741], [4.693, 4.833, 23.784], [8.291, 6.757, 20.01], [2.941, 8.927, 23.358], [1.242, 6.448, 20.169], [4.589, 5.144, 18.517], [1.187, 2.386, 23.741], [2.964, 3.934, 18.159], [9.6, 9.208, 15.75], [6.612, 1.14, 18.12], [6.444, 7.682, 21.769], [4.759, 9.501, 16.706], [4.498, 8.879, 19.575], [9.203, 6.622, 17.138], [0.733, 0.567, 14.349], [8.041, 1.131, 20.17], [4.695, 7.635, 23.721], [6.475, 6.162, 18.312], [6.28, 2.692, 19.689], [2.941, 10.403, 21.974], [8.06, 5.369, 14.886], [4.765, 1.234, 20.134], [4.692, 6.268, 22.249], [4.148, 7.809, 15.935], [8.028, 3.92, 16.923], [5.701, 6.561, 15.612], [2.019, 4.873, 13.923], [7.139, 7.351, 13.297], [2.311, 7.933, 15.254], [10.277, 4.503, 13.579], [5.037, 8.726, 14.178], [9.031, 5.786, 13.192], [9.169, 2.019, 15.322], [3.906, 4.484, 14.859], [3.78, 2.82, 16.314], [9.262, 9.566, 19.058], [10.151, 4.053, 18.367], [10.058, 4.044, 15.935], [9.338, 0.18, 14.664], [2.128, 2.412, 12.884], [5.506, 0.583, 13.986], [5.994, 4.728, 14.372], [9.001, 1.316, 17.948], [7.784, 7.439, 15.548], [3.432, 1.125, 14.718], [7.4, 0.227, 15.174]]}, "run_times": ["melt and quench of 2 cells with the learned potential PET-MAD, 64 runs (166 atoms): 2,129 to 5,341 s each on 4 vCPUs (AMD EPYC, Intel Xeon).", "r²SCAN relaxation, 128 runs (166 atoms): 112 to 781 s each on 16 vCPUs (AMD EPYC, Intel Xeon).", "HSE06 single point, 4 runs (166 atoms): 390 to 720 s each on 16 vCPUs (AMD EPYC, Intel Xeon)."]}